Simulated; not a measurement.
{"formula": "Ce5CuPb3", "space_group": "P6_3/mcm", "property": "a calculation that gave no result", "of": {"calculation": "relaxation and ground state"}, "method": {"name": "r²SCAN", "program": "dft"}, "structure": {"cell": {"a": 9.618, "c": 6.588}, "sites": [["Ce", "4d", "1/3", "2/3", 0], ["Ce", "6g", 0.2633, 0, 0.25], ["Cu", "2b", 0, 0, 0], ["Pb", "6g", 0.619, 0, 0.25]], "relaxed_in": null, "starting_structure": "a calculated one from the Materials Project"}, "notes_on_the_results": {"notes": ["The electrons settled in another state when the bands were calculated."]}, "run_times": {"relaxation_and_ground_state": ["r²SCAN single point (18 atoms, 36 k-points, spin-polarised): 5.2 min on 4 vCPUs (AMD EPYC).", "r²SCAN single point, 11 runs (18 atoms, spin-polarised): from 96 s to 33 min (both of those: 96 k-points, light settings) on 16 vCPUs (AMD EPYC), summing to 95 min.", "r²SCAN single point (18 atoms, 200 k-points, spin-polarised): 12 min on 32 vCPUs (AMD EPYC).", "r²SCAN relaxation, 6 runs (18 atoms, spin-polarised): from 2.9 min (96 k-points, 2 steps) to 27 min (200 k-points, 4 steps) on 16 vCPUs (AMD EPYC), summing to 53 min.", "r²SCAN single point (18 atoms, 96 k-points, light settings): 23 s on 4 vCPUs (AMD EPYC).", "r²SCAN single point (36 atoms, 48 k-points, spin-polarised, light settings): 5.5 min on 16 vCPUs (AMD EPYC).", "r²SCAN single point, with its SCF unconverged (18 atoms, 200 k-points, spin-polarised): 10 min on 16 vCPUs (AMD EPYC).", "r²SCAN single point with band energies, 5 runs (18 atoms, 200 k-points, bands at 68 k-points, spin-polarised): 2.9 to 16 min each on 16 vCPUs (AMD EPYC), summing to 31 min.", "Together these used 59 vCPU-hours."]}}